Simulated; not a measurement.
{"formula": "Ba3SrTa2O9", "space_group": "P-3m1", "property": "refractive index and optical absorption", "method": {"name": "r²SCAN by independent particles, moved to HSE06's gap, without excitons, local fields, phonons or spin–orbit coupling", "program": "dft", "known_error": "In our tests on 54 crystals with direct gaps over 1.2 eV, it missed the refractive index measured below the gap by 3% on average, while Abbe numbers were about a quarter too high, and absorption near the edge was often only half the measured."}, "notes": ["The onsets share the error of HSE06's gap. In our tests on 35 oxides of early transition metals to which it gave over 4 eV, HSE06's gap was always wider than the measured one, mostly an edge of absorption, by 1.0 eV on average.", "The remaining notes are on the crystal's structure and ground state.", "In a wide-gap oxide of Ti, V, Nb, Ta, Mo or W, the gap in r²SCAN is typically 0 to 15% below the measured edge of absorption, by our tests.", "With spin–orbit coupling a gap in r²SCAN is usually too narrow, so it needn't be nearer the real one than the gap without."], "caution": "Some of these results are doubtful; see the notes after them.", "values": {"refractive_index_at_long_wavelengths": 1.99, "electronic_permittivity": 3.96, "refractive_index_at_589_nm": 2.03, "refractive_index_at_589_nm_by_polarisation": {"across c": 2.04, "along c": 2.01}, "birefringence_at_long_wavelengths": 0.027, "birefringence_at_589_nm": 0.029, "abbe_number": 36, "onset_of_direct_absorption_at_1_per_μm_eV": 5.27, "onset_above_band_gap_eV": 0.3, "onset_of_direct_absorption_at_10_per_μm_eV": 5.52, "direct_absorption_at_589_nm_per_μm": 0, "efficiency_of_an_ideal_solar_cell_0.5_μm_thick_by_direct_absorption_percent": 0.0}, "structure": {"cell": {"a": 5.962, "c": 7.572}, "sites": [["Ba", "1a", 0, 0, 0], ["Ba", "2d", "1/3", "2/3", 0.3107], ["Sr", "1b", 0, 0, 0.5], ["Ta", "2d", "1/3", "2/3", 0.8354], ["O", "3e", 0.5, 0, 0], ["O", "6i", 0.1781, 0.8219, 0.7001]], "relaxed_in": "r²SCAN", "starting_structure": "a calculated one from the Materials Project"}, "ground_state": {"method": "r²SCAN", "program": "dft", "energy_above_hull_meV_per_atom": 0, "magnetic_order": "none"}, "notes_on_the_results": {"notes": ["Every transition is moved up by 1.00 eV, which makes the least direct gap 5.06 eV, as in HSE06. The band gap in HSE06 is 4.97 eV, and without phonons nothing is absorbed between the two.", "The transition across r²SCAN's least direct gap, at Γ, is forbidden or nearly so: its Kane energy 2|p|²/m is under 0.01 eV. The first transition at that point whose mean Kane energy is 1 eV or more lies 0.23 eV higher.", "The polarisations' onsets lie close together: their spread, from where one reaches 1 per μm to where all do, is 0.01 eV.", "Up to 12 eV, the mean ε₂, smoothed, has peaks of 5.5 at 7.3 eV and 5.1 at 10.7 eV.", "Spin–orbit coupling, which is left out, narrows the least direct gap by 0.08 eV, and may move the onsets by as much."]}, "run_times": {"this_property": ["HSE06 single point with band energies (15 atoms, 36 k-points, bands at 1 k-point): 21 s on 16 vCPUs (AMD EPYC).", "r²SCAN single point with independent-particle optics, 2 runs (15 atoms, 100 k-points): 8 s (1 k-point for the optics, 58 empty bands) and 7.0 min (79 empty bands) on 4 vCPUs (AMD EPYC).", "Together these used 34 vCPU-minutes."]}}